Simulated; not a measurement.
{"formula": "RbBiOsO6", "space_group": "P312", "property": "spin–orbit splittings at the band edges", "method": {"name": "r²SCAN with spin–orbit coupling", "program": "dft", "known_error": "In our tests on 11 semiconductors with no atom heavier than tellurium, r²SCAN's split-off energies were typically 5% under the measured ones (in Carrier and Wei, arXiv:cond-mat/0403409), while its gaps are usually too narrow, and its spin splittings have had only one test against measurement (Sakano et al., arXiv:1205.3005)."}, "notes": ["The bands, and so the gap, were made self-consistent with spin–orbit coupling, with no atom moved.", "Coordinates of k are in the reciprocal axes of the conventional cell.", "The remaining notes are on the crystal's structure and ground state.", "With spin–orbit coupling a gap in r²SCAN is usually too narrow, so it needn't be nearer the real one than the gap without."], "values": {"r²SCAN_gap_without_the_coupling_eV": 0.82, "r²SCAN_gap_with_the_coupling_eV": 0.63, "valence_top_at": "near k = (0.33, 0.33, 0.25)", "conduction_bottom_at": "near k = (0.17, 0.17, 0.08)", "valence_spin_splitting_meV": 17, "conduction_spin_splitting_meV": 200}, "structure": {"cell": {"a": 5.603, "c": 6.072}, "sites": [["Rb", "1a", 0, 0, 0], ["Bi", "1d", "1/3", "2/3", 0.5], ["Os", "1f", "2/3", "1/3", 0.5], ["O", "6l", 0.4063, 0.0509, 0.6777]], "relaxed_in": "r²SCAN", "starting_structure": "a calculated one from the Alexandria database"}, "ground_state": {"method": "r²SCAN", "program": "dft", "energy_above_hull_meV_per_atom": 82, "magnetic_order": "none"}, "notes_on_the_results": {"notes": ["Without the coupling, neither edge is a threefold level that lies clear of the other bands, so no split-off energy is given.", "Spins at the valence edge: the band's two branches lie 17 meV apart, with their spins along [0 0 1]. The edge is a valley away from the k-points at which time reversal makes them meet, so it has no linear coefficient. Of such points the band comes nearest to the edge at L, 357 meV lower, near which its branches part by 2αk, with α of 0.10 eV Å along [2 1 0], 0.06 roughly along [0 3 1], and next to nothing at right angles to both.", "Spins at the conduction edge: the band's two branches lie 200 meV apart. The edge is a valley away from the k-points at which time reversal makes them meet, so it has no linear coefficient. Of such points the band comes nearest to the edge at A, 198 meV higher, near which its branches part by 2αk, with α of 0.20 eV Å along [0 0 1] and next to nothing across it.", "The remaining notes are on the crystal's structure and ground state.", "At its size, the gap in r²SCAN is typically 20 to 40% too narrow, by our tests, and can be under half the real one."]}, "run_times": {"this_property": ["r²SCAN+SOC single point with band energies (9 atoms, 5×5×5 k-mesh, with a search for the band edges over many further k-points): 24 s on 16 vCPUs (Intel Xeon)."]}}